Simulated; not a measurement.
{"formula": "Rb2HfAs2S6", "space_group": "P-3", "property": "electric field gradients and quadrupole couplings", "method": {"name": "r²SCAN+rVV10", "program": "dft", "known_error": "In our tests on 74 crystals, 83 quadrupole couplings of various elements lay typically 10% from the measured ones, and within 25% four times in five, though small ones can be far off."}, "notes": ["The gradients are for atoms at rest. Vzz is the tensor's principal value of largest size. A coupling is the size of eQVzz/h, for the isotope's tabulated quadrupole moment Q (Stone, IAEA, INDC(NDS)-0833, 2021).", "Spin–orbit coupling is left out, which can move the gradients at and beside Hf. In our tests it moved some heavy elements' by next to nothing, and Bi's in Bi₂Se₃ by over half.", "The remaining notes are on the crystal's structure and ground state.", "The gap in r²SCAN+rVV10 is typically 20 to 30% too narrow, by our tests."], "values": {"sites": {"Rb": {"Vzz_1e21_V_per_m2": -1.83, "asymmetry": 0.0, "isotope": "87Rb", "quadrupole_coupling_size_MHz": 5.91, "highest_NQR_line_MHz": 2.95}, "Hf": {"Vzz_1e21_V_per_m2": -2.41, "asymmetry": 0.0, "isotope": "177Hf", "quadrupole_coupling_size_MHz": 196, "highest_NQR_line_MHz": 42.0}, "As": {"Vzz_1e21_V_per_m2": -18.3, "asymmetry": 0.0, "Vzz_axis": "along c", "isotope": "75As", "quadrupole_coupling_size_MHz": 138, "highest_NQR_line_MHz": 68.9}, "S": {"Vzz_1e21_V_per_m2": 15.3, "asymmetry": 0.11, "isotope": "33S", "quadrupole_coupling_size_MHz": 25.6, "highest_NQR_line_MHz": 12.8}}}, "structure": {"cell": {"a": 6.752, "c": 7.404}, "sites": [["Rb", "2d", "1/3", "2/3", 0.4094], ["Hf", "1a", 0, 0, 0], ["As", "2d", "1/3", "2/3", 0.9371], ["S", "6g", 0.1089, 0.3358, 0.7866]], "relaxed_in": "r²SCAN+rVV10", "starting_structure": "a guess, made by putting other elements into another crystal's structure, and relaxing or resizing it with learned potentials"}, "ground_state": {"method": "r²SCAN+rVV10", "program": "dft", "energy_above_hull_meV_per_atom": 0, "magnetic_order": "none"}, "notes_on_the_results": {"notes": ["By Löwdin's projections, As's p orbital along the axis of Vzz holds 1.15 electrons, and the two across it 0.81 each on average. These counts move charge from anions to cations, so they compare only between sites with like neighbours, and to about 0.03 electron. In our tests such counts followed large changes of a gradient, but not always those of about 10%."]}, "run_times": {"this_property": ["r²SCAN+rVV10 single point with electric field gradients (11 atoms, 150 k-points): 23 s on 4 vCPUs (Intel Xeon).", "r²SCAN+rVV10 single point (11 atoms, 150 k-points): 25 s on 4 vCPUs (Intel Xeon).", "Together these used 3.2 vCPU-minutes."]}}